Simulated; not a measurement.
{"formula": "Rb4PdP2S8", "space_group": "P-1", "property": "effective masses", "method": {"name": "r²SCAN+rVV10 without spin–orbit coupling or phonons, as the bare bands' conductivity masses, averaged over each edge's carriers at 300 K", "program": "The DFT code and BoltzTraP2 26.3.1"}, "notes": ["A carrier's mass is the harmonic mean over directions.", "The distance to the next band is the least at one k-point, among the states within 0.1 eV of the edge.", "Values are capped at 50 mₑ. A heavier mass is only rough, and the interpolation's noise can make it far too light.", "Coordinates of k are in the reciprocal axes of the conventional cell.", "The remaining notes are on the crystal's structure and ground state.", "The gap in r²SCAN+rVV10 is typically 20 to 30% too narrow, by our tests."], "caution": "Some of these results are doubtful; see the notes after them.", "structure": {"cell": {"a": 6.633, "b": 7.009, "c": 9.164, "alpha": 88.41, "beta": 75.22, "gamma": 82.86}, "sites": [["Rb", "2i", 0.2858, 0.7621, 0.4904], ["Rb", "2i", 0.2986, 0.309, 0.1239], ["Pd", "1a", 0, 0, 0], ["P", "2i", 0.1593, 0.2626, 0.728], ["S", "2i", 0.1448, 0.7985, 0.1651], ["S", "2i", 0.2264, 0.5089, 0.8005], ["S", "2i", 0.2155, 0.2518, 0.5019], ["S", "2i", 0.313, 0.0243, 0.8149]], "relaxed_in": "r²SCAN+rVV10", "starting_structure": "a calculated one from the Open Quantum Materials Database"}, "values": {"electron_mass_mₑ": 3.8, "electron_masses_by_direction_mₑ": {"at 2° from [10−1]": 1.4, "at 21° from [101]": 20, "at 8° from b": "over 50"}, "electron_density_of_states_mass_mₑ": 8.9, "effective_density_of_conduction_states_at_300_K_per_cm3": 6.6e+20, "conduction_bottom_at": "near k = (0.38, 0.31, −0.17)", "distance_to_the_next_conduction_band_eV": 0.92, "hole_mass_mₑ": 3.0, "hole_masses_by_direction_mₑ": {"at 25° from [11−1]": 1.8, "at 18° from [011]": 3.2, "at 23° from a": 8.4}, "hole_density_of_states_mass_mₑ": 3.4, "effective_density_of_valence_states_at_300_K_per_cm3": 1.6e+20, "valence_top_at": "Γ", "distance_to_the_next_valence_band_eV": 0.03}, "ground_state": {"method": "r²SCAN+rVV10", "program": "dft", "energy_above_hull_meV_per_atom": 0, "magnetic_order": "none"}, "notes_on_the_results": {"notes": ["Electrons, whose edge lies at a point near k = (0.38, 0.31, −0.17): 1.38 mₑ at 2° from [10−1], 19.9 at 21° from [101] and 72 at 8° from b, with a harmonic mean of 3.81. Their density-of-states mass, with all bands and valleys, is 8.86 mₑ. At the edge's own wavevector, the next band lies 1.42 eV higher. Among the states within 0.1 eV of the edge, that vertical distance falls to about 0.92 eV."], "on_the_method": {"known_error": "We have no test on bands as narrow as its electrons' and holes', whose masses depend strongly on the functional, and whose real carriers often hop as small polarons."}}, "run_times": {"this_property": ["r²SCAN+rVV10 single point with band energies, 5 runs (15 atoms, 24 k-points): from 8 s (bands at 74 k-points) to 22 s (bands at 320 k-points) on 16 vCPUs (AMD EPYC), summing to 81 s.", "r²SCAN+rVV10 single point with band energies (15 atoms, 24 k-points, bands at 1 k-point): 14 s on 4 vCPUs (Intel Xeon).", "BoltzTraP2, band interpolation and Boltzmann transport (15 atoms, 4 bands, 613 irreducible k-points): 6 s on 4 vCPUs (Intel Xeon).", "Together these used 23 vCPU-minutes."]}}